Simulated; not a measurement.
{"formula": "CsPb2Br5", "space_group": "I4/mcm", "property": "the elastic constants, and the bulk, shear and Young's moduli", "method": {"name": "small strains, starting from the crystal as relaxed in MS2", "program": "VASP 6.6.1", "run_in": "MS2", "as_run": ["VASP strained the relaxed crystal, in MS2."], "by_quantity": ["bulk modulus: MS2, Hill's mean"], "in_general": "The cell is strained slightly along each independent direction, its atoms are relaxed, and the elastic constants are read from the stresses, in the ground state's own method and magnetic order. The moduli are Hill's means for a dense polycrystal at 0 K. They say how a perfect crystal gives at first, and nothing of when it yields or breaks. Our DFT code, VASP or ABINIT gives the forces and stresses, and our own scripts fit the constants to them. Outside our DFT code they also relax the atoms, and they correct VASP's stress for its cutoff."}, "notes": ["VASP strained the relaxed crystal, in MS2."], "structure": {"cell": {"a": 8.451, "c": 15.677}, "sites": [["Cs", "4a", 0, 0, 0.25], ["Pb", "8h", 0.1658, 0.6658, 0], ["Br", "4c", 0, 0, 0], ["Br", "16l", 0.1535, 0.6535, 0.3751]], "relaxed_in": "MS2", "starting_structure": "a calculated one from the Materials Project"}, "values": {"bulk_modulus_in_GPa": 15, "shear_modulus_in_GPa": 9, "Young's_modulus_in_GPa": 22}, "notes_on_the_results": {"notes": ["Elastic constants in GPa (atoms relaxed under strains of about 1%, x along a and y in the plane of a and b): C₁₁ = 32.8, C₁₂ = 19.1, C₁₃ = 7.8, C₃₃ = 14.2, C₄₄ = 8.0, C₆₆ = 15.6.", "A polycrystal, by Hill's mean: bulk modulus 14.6 GPa, shear modulus 8.7 GPa, Young's modulus 21.8 GPa, Poisson's ratio 0.25."]}, "run_times": {"this_calculation": ["The learned potential PET-OMat, finite-difference Hessian to precondition DFT's relaxation, 5 runs (16 atoms): 10 to 18 s each on 4 vCPUs, summing to 75 s.", "VASP, MS2 relaxation in a fixed cell for the elastic constants, 5 runs (16 atoms, 32 k-points): from 2.8 min (2 steps) to 12 min (3 steps) on 16 vCPUs, summing to 36 min.", "Together these used 9.7 vCPU-hours."]}}